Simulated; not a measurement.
{"material": "amorphous Si₀.₆Ti₀.₄O₂ on 4H-SiC", "family": "amorphous insulators on GaN and silicon carbide", "design": {"channel": "4H-SiC", "host": "Si", "guest": "Ti", "share": 0.4, "nitrogen": 0}, "what": "one periodic stack of amorphous Si₀.₆Ti₀.₄O₂ and 4H-SiC(0001), with two interfaces", "formula": "Ti14C120H24O82Si141", "method": "Quenched from the melt with the learned potential PET-MAD, and partly relaxed in r²SCAN with the channel's inner planes held. The barriers use this stack's line-up, HSE06 edges for the channel, and dielectric-dependent PBE0 edges for the vibrating glass. The channel is two mirrored halves, whose backs are capped with hydrogen and face each other across a gap.", "check_against_measurements": {"summary": "Barriers for holes were compared with 18 photoemission values from three groups, mostly of simple oxides on GaN. A change of insulator within one group's values was 0.63 eV off, against 1.03 eV for predicting no change, but among the metal oxides alone it was hardly better than predicting no change. Barriers for electrons failed the same check (1.6 eV off, no better than no change), and oxynitrides, the interface's own dipole and the other properties are unchecked.", "properties": {"barrier for holes": {"bar": "missed, with an error in a change of 0.63 eV, where 0.5 was allowed and predicting no change gives 1.03", "least_change_taken_as_resolved": "0.65 eV"}}, "failed": {"barrier for electrons": "an error in a change of 1.63 eV, against a bar of 0.50 and 1.60 for predicting no change"}}, "known_limit": "Against 12 measured cases on GaN and SiC, ten of this method's conduction edges were within about 0.8 eV, as often high as low. MgO's was about 3 eV too low, and that of an oxide of Al and Ti 1.5 eV too high. So a change in the barrier for electrons between insulators was no better than predicting none.", "caveats": ["By our own rule, a cell is partly crystallised if its cations' strongest Bragg peak is over half a perfect crystal's. Glassy ones have 0.15 to 0.4 of it, and some lie between.", "The hybrid's gaps of these glasses can miss those of real films by about 2 eV either way. Silica's is 9.9 eV against a measured 8.9 (Afanas'ev and Stesmans, 2000), and MgO's barriers on GaN are 2.3 eV for holes and 0.1 for electrons, against a measured 1.2 and 2.8 (Supardan and colleagues, 2019)."], "against_photoemission": "This very pair wasn't compared. In the check's SiO₂ on 4H-SiC, the insulator's conduction edge over the channel's valence edge is 0.13 eV above one group's measured value, and the barrier for holes is 0.88 eV above one group's measured value. This design may miss by another amount.", "quench_ps": 13.8, "partly_crystallised": false, "strongest_bragg_peak_of_the_cations": 0.19, "barriers_ev": {"electrons": 1.043, "holes": 2.884}, "r2scan_gap_at_one_k_point_ev": 1.86, "largest_force_left_ev_angstrom": 0.492, "structure_from_learned_potential": {"lattice_angstrom": [[9.228, 5.328, 0.0], [-9.228, 5.328, 0.0], [0.0, 0.0, 45.558]], "sites_fractional": [["Si", 0.9885, 0.4982, 0.6012], ["Si", 0.1601, 0.8331, 0.6028], ["Si", 0.9979, 0.0013, 0.6004], ["Si", 0.1686, 0.3459, 0.6027], ["Si", 0.3339, 0.6671, 0.6011], ["Si", 0.3281, 0.1662, 0.6033], ["Si", 0.4951, 0.4948, 0.602], ["Si", 0.661, 0.8302, 0.6014], ["Si", 0.503, 0.9995, 0.603], ["Si", 0.6594, 0.3347, 0.6027], ["Si", 0.8297, 0.6676, 0.5987], ["Si", 0.835, 0.1681, 0.6004], ["C", 0.1627, 0.6663, 0.5895], ["C", 0.3321, 0.9989, 0.5902], ["C", 0.1639, 0.1724, 0.5892], ["C", 0.3335, 0.5025, 0.587], ["C", 0.4976, 0.8337, 0.5872], ["C", 0.4935, 0.329, 0.5874], ["C", 0.6611, 0.6648, 0.5876], ["C", 0.8296, 0.9977, 0.5875], ["C", 0.6662, 0.1689, 0.5888], ["C", 0.8259, 0.499, 0.5867], ["C", 0.9995, 0.836, 0.5861], ["C", 0.9997, 0.3371, 0.5876], ["Si", 0.1659, 0.6668, 0.5469], ["Si", 0.3333, 0.9998, 0.5473], ["Si", 0.1666, 0.1684, 0.5469], ["Si", 0.3334, 0.5001, 0.5461], ["Si", 0.4995, 0.8334, 0.5462], ["Si", 0.4987, 0.3322, 0.5465], ["Si", 0.6651, 0.6661, 0.5462], ["Si", 0.8325, 0.9991, 0.5461], ["Si", 0.6662, 0.1672, 0.5468], ["Si", 0.8316, 0.4992, 0.5459], ["Si", 0.0004, 0.834, 0.5456], ["Si", 0.0004, 0.3342, 0.5463], ["C", 0.1667, 0.5, 0.5326], ["C", 0.3333, 0.8333, 0.5326], ["C", 0.1667, 1.0, 0.5326], ["C", 0.3333, 0.3333, 0.5326], ["C", 0.5, 0.6667, 0.5326], ["C", 0.5, 0.1667, 0.5326], ["C", 0.6667, 0.5, 0.5326], ["C", 0.8333, 0.8333, 0.5326], ["C", 0.6667, 1.0, 0.5326], ["C", 0.8333, 0.3333, 0.5326], ["C", 0.0, 0.6667, 0.5326], ["C", 0.0, 0.1667, 0.5326], ["Si", 0.1667, 0.5, 0.491], ["Si", 0.3333, 0.8333, 0.491], ["Si", 0.1667, 1.0, 0.491], ["Si", 0.3333, 0.3333, 0.491], ["Si", 0.5, 0.6667, 0.491], ["Si", 0.5, 0.1667, 0.491], ["Si", 0.6667, 0.5, 0.491], ["Si", 0.8333, 0.8333, 0.491], ["Si", 0.6667, 1.0, 0.491], ["Si", 0.8333, 0.3333, 0.491], ["Si", 0.0, 0.6667, 0.491], ["Si", 0.0, 0.1667, 0.491], ["C", 0.1667, 0.6667, 0.4771], ["C", 0.3333, 0.0, 0.4771], ["C", 0.1667, 0.1667, 0.4771], ["C", 0.3333, 0.5, 0.4771], ["C", 0.5, 0.8333, 0.4771], ["C", 0.5, 0.3333, 0.4771], ["C", 0.6667, 0.6667, 0.4771], ["C", 0.8333, 0.0, 0.4771], ["C", 0.6667, 0.1667, 0.4771], ["C", 0.8333, 0.5, 0.4771], ["C", 0.0, 0.8333, 0.4771], ["C", 0.0, 0.3333, 0.4771], ["Si", 0.1667, 0.6667, 0.4357], ["Si", 0.3333, 0.0, 0.4357], ["Si", 0.1667, 0.1667, 0.4357], ["Si", 0.3333, 0.5, 0.4357], ["Si", 0.5, 0.8333, 0.4357], ["Si", 0.5, 0.3333, 0.4357], ["Si", 0.6667, 0.6667, 0.4357], ["Si", 0.8333, 0.0, 0.4357], ["Si", 0.6667, 0.1667, 0.4357], ["Si", 0.8333, 0.5, 0.4357], ["Si", 0.0, 0.8333, 0.4357], ["Si", 0.0, 0.3333, 0.4357], ["C", 1.0, 0.5, 0.422], ["C", 0.1667, 0.8333, 0.422], ["C", 0.0, 0.0, 0.422], ["C", 0.1667, 0.3333, 0.422], ["C", 0.3333, 0.6667, 0.422], ["C", 0.3333, 0.1667, 0.422], ["C", 0.5, 0.5, 0.422], ["C", 0.6667, 0.8333, 0.422], ["C", 0.5, 1.0, 0.422], ["C", 0.6667, 0.3333, 0.422], ["C", 0.8333, 0.6667, 0.422], ["C", 0.8333, 0.1667, 0.422], ["Si", 1.0, 0.5, 0.3805], ["Si", 0.1667, 0.8333, 0.3805], ["Si", 0.0, 0.0, 0.3805], ["Si", 0.1667, 0.3333, 0.3805], ["Si", 0.3333, 0.6667, 0.3805], ["Si", 0.3333, 0.1667, 0.3805], ["Si", 0.5, 0.5, 0.3805], ["Si", 0.6667, 0.8333, 0.3805], ["Si", 0.5, 1.0, 0.3805], ["Si", 0.6667, 0.3333, 0.3805], ["Si", 0.8333, 0.6667, 0.3805], ["Si", 0.8333, 0.1667, 0.3805], ["C", 0.1667, 0.6667, 0.3666], ["C", 0.3333, 0.0, 0.3666], ["C", 0.1667, 0.1667, 0.3666], ["C", 0.3333, 0.5, 0.3666], ["C", 0.5, 0.8333, 0.3666], ["C", 0.5, 0.3333, 0.3666], ["C", 0.6667, 0.6667, 0.3666], ["C", 0.8333, 0.0, 0.3666], ["C", 0.6667, 0.1667, 0.3666], ["C", 0.8333, 0.5, 0.3666], ["C", 0.0, 0.8333, 0.3666], ["C", 0.0, 0.3333, 0.3666], ["H", 0.1667, 0.6667, 0.3431], ["H", 0.3333, 0.0, 0.3431], ["H", 0.1667, 0.1667, 0.3431], ["H", 0.3333, 0.5, 0.3431], ["H", 0.5, 0.8333, 0.3431], ["H", 0.5, 0.3333, 0.3431], ["H", 0.6667, 0.6667, 0.3431], ["H", 0.8333, 0.0, 0.3431], ["H", 0.6667, 0.1667, 0.3431], ["H", 0.8333, 0.5, 0.3431], ["H", 0.0, 0.8333, 0.3431], ["H", 0.0, 0.3333, 0.3431], ["Si", 0.9975, 0.5031, 0.0017], ["Si", 0.1655, 0.8363, 0.0003], ["Si", 0.9994, 0.0024, 0.0018], ["Si", 0.1587, 0.3349, 0.9994], ["Si", 0.337, 0.6672, 0.9983], ["Si", 0.3289, 0.1666, 0.9995], ["Si", 0.4957, 0.501, 0.9996], ["Si", 0.6697, 0.8362, 0.0003], ["Si", 0.5005, 0.0065, 0.9996], ["Si", 0.669, 0.3402, 0.0007], ["Si", 0.832, 0.6683, 0.0019], ["Si", 0.8257, 0.1692, 0.9985], ["C", 0.1698, 0.6698, 0.0124], ["C", 0.3327, 0.0021, 0.0138], ["C", 0.1658, 0.1714, 0.014], ["C", 0.3293, 0.4996, 0.0135], ["C", 0.5006, 0.8368, 0.0125], ["C", 0.4976, 0.3341, 0.0123], ["C", 0.6638, 0.6669, 0.014], ["C", 0.8331, 0.0054, 0.0133], ["C", 0.6647, 0.171, 0.0141], ["C", 0.8325, 0.5032, 0.016], ["C", 0.9989, 0.8346, 0.0149], ["C", 0.9937, 0.3333, 0.0136], ["Si", 0.1679, 0.6675, 0.0548], ["Si", 0.3334, 0.0005, 0.0552], ["Si", 0.1669, 0.168, 0.0553], ["Si", 0.3324, 0.4998, 0.055], ["Si", 0.4998, 0.8337, 0.0547], ["Si", 0.4993, 0.3332, 0.0548], ["Si", 0.6659, 0.6665, 0.0554], ["Si", 0.8333, 0.0014, 0.0551], ["Si", 0.6666, 0.1676, 0.0553], ["Si", 0.8331, 0.5002, 0.0563], ["Si", 0.9999, 0.8334, 0.0558], ["Si", 0.9984, 0.3326, 0.0552], ["C", 0.1667, 0.5, 0.069], ["C", 0.3333, 0.8333, 0.069], ["C", 0.1667, 1.0, 0.069], ["C", 0.3333, 0.3333, 0.069], ["C", 0.5, 0.6667, 0.069], ["C", 0.5, 0.1667, 0.069], ["C", 0.6667, 0.5, 0.069], ["C", 0.8333, 0.8333, 0.069], ["C", 0.6667, 1.0, 0.069], ["C", 0.8333, 0.3333, 0.069], ["C", 0.0, 0.6667, 0.069], ["C", 0.0, 0.1667, 0.069], ["Si", 0.1667, 0.5, 0.1105], ["Si", 0.3333, 0.8333, 0.1105], ["Si", 0.1667, 1.0, 0.1105], ["Si", 0.3333, 0.3333, 0.1105], ["Si", 0.5, 0.6667, 0.1105], ["Si", 0.5, 0.1667, 0.1105], ["Si", 0.6667, 0.5, 0.1105], ["Si", 0.8333, 0.8333, 0.1105], ["Si", 0.6667, 1.0, 0.1105], ["Si", 0.8333, 0.3333, 0.1105], ["Si", 0.0, 0.6667, 0.1105], ["Si", 0.0, 0.1667, 0.1105], ["C", 0.1667, 0.6667, 0.1244], ["C", 0.3333, 0.0, 0.1244], ["C", 0.1667, 0.1667, 0.1244], ["C", 0.3333, 0.5, 0.1244], ["C", 0.5, 0.8333, 0.1244], ["C", 0.5, 0.3333, 0.1244], ["C", 0.6667, 0.6667, 0.1244], ["C", 0.8333, 0.0, 0.1244], ["C", 0.6667, 0.1667, 0.1244], ["C", 0.8333, 0.5, 0.1244], ["C", 0.0, 0.8333, 0.1244], ["C", 0.0, 0.3333, 0.1244], ["Si", 0.1667, 0.6667, 0.1658], ["Si", 0.3333, 0.0, 0.1658], ["Si", 0.1667, 0.1667, 0.1658], ["Si", 0.3333, 0.5, 0.1658], ["Si", 0.5, 0.8333, 0.1658], ["Si", 0.5, 0.3333, 0.1658], ["Si", 0.6667, 0.6667, 0.1658], ["Si", 0.8333, 0.0, 0.1658], ["Si", 0.6667, 0.1667, 0.1658], ["Si", 0.8333, 0.5, 0.1658], ["Si", 0.0, 0.8333, 0.1658], ["Si", 0.0, 0.3333, 0.1658], ["C", 1.0, 0.5, 0.1795], ["C", 0.1667, 0.8333, 0.1795], ["C", 0.0, 0.0, 0.1795], ["C", 0.1667, 0.3333, 0.1795], ["C", 0.3333, 0.6667, 0.1795], ["C", 0.3333, 0.1667, 0.1795], ["C", 0.5, 0.5, 0.1795], ["C", 0.6667, 0.8333, 0.1795], ["C", 0.5, 1.0, 0.1795], ["C", 0.6667, 0.3333, 0.1795], ["C", 0.8333, 0.6667, 0.1795], ["C", 0.8333, 0.1667, 0.1795], ["Si", 1.0, 0.5, 0.2211], ["Si", 0.1667, 0.8333, 0.2211], ["Si", 0.0, 0.0, 0.2211], ["Si", 0.1667, 0.3333, 0.2211], ["Si", 0.3333, 0.6667, 0.2211], ["Si", 0.3333, 0.1667, 0.2211], ["Si", 0.5, 0.5, 0.2211], ["Si", 0.6667, 0.8333, 0.2211], ["Si", 0.5, 1.0, 0.2211], ["Si", 0.6667, 0.3333, 0.2211], ["Si", 0.8333, 0.6667, 0.2211], ["Si", 0.8333, 0.1667, 0.2211], ["C", 0.1667, 0.6667, 0.2349], ["C", 0.3333, 0.0, 0.2349], ["C", 0.1667, 0.1667, 0.2349], ["C", 0.3333, 0.5, 0.2349], ["C", 0.5, 0.8333, 0.2349], ["C", 0.5, 0.3333, 0.2349], ["C", 0.6667, 0.6667, 0.2349], ["C", 0.8333, 0.0, 0.2349], ["C", 0.6667, 0.1667, 0.2349], ["C", 0.8333, 0.5, 0.2349], ["C", 0.0, 0.8333, 0.2349], ["C", 0.0, 0.3333, 0.2349], ["H", 0.1667, 0.6667, 0.2584], ["H", 0.3333, 0.0, 0.2584], ["H", 0.1667, 0.1667, 0.2584], ["H", 0.3333, 0.5, 0.2584], ["H", 0.5, 0.8333, 0.2584], ["H", 0.5, 0.3333, 0.2584], ["H", 0.6667, 0.6667, 0.2584], ["H", 0.8333, 0.0, 0.2584], ["H", 0.6667, 0.1667, 0.2584], ["H", 0.8333, 0.5, 0.2584], ["H", 0.0, 0.8333, 0.2584], ["H", 0.0, 0.3333, 0.2584], ["O", 0.8568, 0.1664, 0.6354], ["Ti", 0.2405, 0.8584, 0.7613], ["O", 0.5017, 0.2835, 0.8627], ["O", 0.1383, 0.5631, 0.6757], ["O", 0.0201, 0.3954, 0.7895], ["O", 0.0452, 0.1845, 0.9168], ["O", 0.336, 0.5209, 0.6899], ["Si", 0.652, 0.0992, 0.9406], ["O", 0.6561, 0.8544, 0.7436], ["Ti", 0.8893, 0.1677, 0.6738], ["O", 0.0649, 0.1962, 0.6828], ["O", 0.6887, 0.8379, 0.9653], ["Si", 0.6853, 0.846, 0.9298], ["O", 0.7981, 0.9241, 0.8225], ["O", 0.1348, 0.3379, 0.9641], ["O", 0.6021, 0.5329, 0.8338], ["O", 0.5459, 0.6575, 0.7917], ["Si", 0.4201, 0.5765, 0.9411], ["O", 0.4931, 0.4801, 0.7471], ["Ti", 0.6986, 0.1666, 0.8209], ["O", 0.6451, 0.3417, 0.638], ["O", 0.2362, 0.246, 0.7426], ["O", 0.7337, 0.0816, 0.7869], ["Si", 0.1101, 0.3229, 0.8028], ["O", 0.1664, 0.6985, 0.9059], ["Si", 0.3743, 0.5859, 0.7858], ["O", 0.1633, 0.8573, 0.9644], ["O", 0.1625, 0.034, 0.7046], ["O", 0.5242, 0.9886, 0.6386], ["O", 0.0988, 0.8298, 0.8669], ["O", 0.5242, 0.2385, 0.7513], ["Si", 0.2376, 0.8312, 0.8822], ["O", 0.0132, 0.1434, 0.7969], ["O", 0.7982, 0.1643, 0.9624], ["O", 0.1049, 0.414, 0.7315], ["O", 0.4687, 0.8239, 0.6861], ["O", 0.2951, 0.4561, 0.9203], ["O", 0.7192, 0.9988, 0.6824], ["O", 0.3884, 0.8968, 0.7375], ["O", 0.8719, 0.5357, 0.9185], ["O", 0.5604, 0.0718, 0.8489], ["Ti", 0.4116, 0.3025, 0.7653], ["Si", 0.977, 0.8286, 0.6492], ["O", 0.6944, 0.3675, 0.9648], ["O", 0.8381, 0.1875, 0.8457], ["O", 0.3545, 0.6569, 0.9624], ["Ti", 0.5552, 0.9269, 0.7205], ["O", 0.6255, 0.3269, 0.698], ["Si", 0.2564, 0.5318, 0.6603], ["O", 0.1814, 0.9933, 0.7601], ["O", 0.3256, 0.8862, 0.7977], ["O", 0.5151, 0.0284, 0.9639], ["O", 0.9534, 0.4852, 0.636], ["O", 0.3021, 0.1426, 0.9636], ["Si", 0.5565, 0.3648, 0.8307], ["Ti", 0.652, 0.6852, 0.7524], ["O", 0.3088, 0.155, 0.6388], ["O", 0.1217, 0.9887, 0.9173], ["Ti", 0.836, 0.9909, 0.7782], ["Si", 0.998, 0.0236, 0.905], ["O", 0.6481, 0.8289, 0.6373], ["Si", 0.9957, 0.686, 0.8474], ["O", 0.1255, 0.8282, 0.6389], ["O", 0.9577, 0.0316, 0.7449], ["O", 0.6621, 0.5797, 0.6806], ["O", 0.0876, 0.6813, 0.8196], ["O", 0.0164, 0.9991, 0.9664], ["O", 0.182, 0.3845, 0.6386], ["Si", 0.2627, 0.7556, 0.8214], ["O", 0.3716, 0.3067, 0.6877], ["Ti", 0.2133, 0.1608, 0.6737], ["O", 0.6543, 0.1199, 0.7247], ["Ti", 0.5538, 0.3959, 0.6675], ["O", 0.9801, 0.5089, 0.9663], ["O", 0.6855, 0.3311, 0.8196], ["O", 0.9992, 0.9839, 0.6369], ["O", 0.8006, 0.7803, 0.7803], ["O", 0.8851, 0.3267, 0.6846], ["O", 0.9987, 0.0326, 0.8699], ["Si", 0.8177, 0.6569, 0.6962], ["O", 0.8322, 0.6519, 0.966], ["O", 0.8691, 0.7101, 0.8355], ["O", 0.4848, 0.503, 0.9638], ["O", 0.3077, 0.64, 0.8107], ["O", 0.0965, 0.6694, 0.756], ["Ti", 0.955, 0.1133, 0.8402], ["O", 0.4346, 0.2928, 0.8046], ["Si", 0.1247, 0.3486, 0.9282], ["Ti", 0.2876, 0.4507, 0.7268], ["O", 0.8432, 0.6875, 0.6341], ["O", 0.2743, 0.4073, 0.7886], ["O", 0.8397, 0.8929, 0.9151], ["O", 0.3557, 0.9861, 0.8951], ["O", 0.3457, 0.664, 0.637], ["Si", 0.1214, 0.0688, 0.7369], ["O", 0.9262, 0.8182, 0.6827], ["O", 0.9103, 0.5772, 0.69], ["O", 0.6456, 0.9684, 0.9214], ["O", 0.1153, 0.3039, 0.8377], ["O", 0.3562, 0.617, 0.7515], ["Si", 0.6577, 0.2732, 0.7282], ["O", 0.6371, 0.1969, 0.915], ["O", 0.8112, 0.387, 0.7444], ["O", 0.5519, 0.6889, 0.9202], ["O", 0.4843, 0.4755, 0.6369], ["O", 0.0347, 0.4168, 0.9129], ["Si", 0.1563, 0.9971, 0.9516], ["Ti", 0.0008, 0.4716, 0.7544], ["Si", 0.5828, 0.9026, 0.6595], ["O", 0.3142, 0.7925, 0.8551], ["Si", 0.9667, 0.4886, 0.6713], ["O", 0.785, 0.6705, 0.7301], ["Ti", 0.7241, 0.7212, 0.8185], ["Si", 0.012, 0.5473, 0.9012], ["O", 0.9612, 0.5446, 0.8673], ["Ti", 0.5198, 0.142, 0.8815], ["Si", 0.8402, 0.5137, 0.9527]]}, "structure_after_r2scan": {"lattice_angstrom": [[9.228, 5.328, 0.0], [-9.228, 5.328, 0.0], [0.0, 0.0, 45.558]], "sites_fractional": [["Si", 0.9937, 0.4979, 0.6009], ["Si", 0.163, 0.8322, 0.6022], ["Si", 0.9989, 0.9989, 0.6003], ["Si", 0.1718, 0.3447, 0.6025], ["Si", 0.3355, 0.6674, 0.6002], ["Si", 0.3329, 0.1664, 0.6033], ["Si", 0.4995, 0.4945, 0.6023], ["Si", 0.6625, 0.8287, 0.6006], ["Si", 0.5063, 0.9992, 0.6026], ["Si", 0.6642, 0.3343, 0.6022], ["Si", 0.8327, 0.6669, 0.5987], ["Si", 0.8379, 0.1673, 0.5996], ["C", 0.165, 0.6661, 0.5888], ["C", 0.3349, 0.9988, 0.5902], ["C", 0.1665, 0.1706, 0.5897], ["C", 0.337, 0.5021, 0.5872], ["C", 0.4995, 0.8335, 0.5868], ["C", 0.4973, 0.329, 0.5875], ["C", 0.6641, 0.6639, 0.5876], ["C", 0.8316, 0.9965, 0.5873], ["C", 0.6689, 0.1684, 0.5886], ["C", 0.8302, 0.4989, 0.5869], ["C", 0.0014, 0.8349, 0.586], ["C", 0.0029, 0.3364, 0.5874], ["Si", 0.1661, 0.6667, 0.5466], ["Si", 0.3339, 0.9997, 0.5473], ["Si", 0.167, 0.1681, 0.547], ["Si", 0.3342, 0.5, 0.5462], ["Si", 0.4998, 0.8334, 0.5459], ["Si", 0.4993, 0.3322, 0.5465], ["Si", 0.6654, 0.6657, 0.5462], ["Si", 0.8328, 0.9988, 0.546], ["Si", 0.6666, 0.1671, 0.5467], ["Si", 0.8322, 0.4992, 0.546], ["Si", 0.0005, 0.8338, 0.5455], ["Si", 0.0011, 0.3342, 0.5461], ["C", 0.1667, 0.5, 0.5326], ["C", 0.3333, 0.8333, 0.5326], ["C", 0.1667, 1.0, 0.5326], ["C", 0.3333, 0.3333, 0.5326], ["C", 0.5, 0.6667, 0.5326], ["C", 0.5, 0.1667, 0.5326], ["C", 0.6667, 0.5, 0.5326], ["C", 0.8333, 0.8333, 0.5326], ["C", 0.6667, 1.0, 0.5326], ["C", 0.8333, 0.3333, 0.5326], ["C", 0.0, 0.6667, 0.5326], ["C", 0.0, 0.1667, 0.5326], ["Si", 0.1667, 0.5, 0.491], ["Si", 0.3333, 0.8333, 0.491], ["Si", 0.1667, 1.0, 0.491], ["Si", 0.3333, 0.3333, 0.491], ["Si", 0.5, 0.6667, 0.491], ["Si", 0.5, 0.1667, 0.491], ["Si", 0.6667, 0.5, 0.491], ["Si", 0.8333, 0.8333, 0.491], ["Si", 0.6667, 1.0, 0.491], ["Si", 0.8333, 0.3333, 0.491], ["Si", 0.0, 0.6667, 0.491], ["Si", 0.0, 0.1667, 0.491], ["C", 0.1667, 0.6667, 0.4771], ["C", 0.3333, 0.0, 0.4771], ["C", 0.1667, 0.1667, 0.4771], ["C", 0.3333, 0.5, 0.4771], ["C", 0.5, 0.8333, 0.4771], ["C", 0.5, 0.3333, 0.4771], ["C", 0.6667, 0.6667, 0.4771], ["C", 0.8333, 0.0, 0.4771], ["C", 0.6667, 0.1667, 0.4771], ["C", 0.8333, 0.5, 0.4771], ["C", 0.0, 0.8333, 0.4771], ["C", 0.0, 0.3333, 0.4771], ["Si", 0.1667, 0.6667, 0.4357], ["Si", 0.3333, 0.0, 0.4357], ["Si", 0.1667, 0.1667, 0.4357], ["Si", 0.3333, 0.5, 0.4357], ["Si", 0.5, 0.8333, 0.4357], ["Si", 0.5, 0.3333, 0.4357], ["Si", 0.6667, 0.6667, 0.4357], ["Si", 0.8333, 0.0, 0.4357], ["Si", 0.6667, 0.1667, 0.4357], ["Si", 0.8333, 0.5, 0.4357], ["Si", 0.0, 0.8333, 0.4357], ["Si", 0.0, 0.3333, 0.4357], ["C", 1.0, 0.5, 0.422], ["C", 0.1667, 0.8333, 0.422], ["C", 0.0, 0.0, 0.422], ["C", 0.1667, 0.3333, 0.422], ["C", 0.3333, 0.6667, 0.422], ["C", 0.3333, 0.1667, 0.422], ["C", 0.5, 0.5, 0.422], ["C", 0.6667, 0.8333, 0.422], ["C", 0.5, 1.0, 0.422], ["C", 0.6667, 0.3333, 0.422], ["C", 0.8333, 0.6667, 0.422], ["C", 0.8333, 0.1667, 0.422], ["Si", 1.0, 0.5, 0.3805], ["Si", 0.1667, 0.8333, 0.3805], ["Si", 0.0, 0.0, 0.3805], ["Si", 0.1667, 0.3333, 0.3805], ["Si", 0.3333, 0.6667, 0.3805], ["Si", 0.3333, 0.1667, 0.3805], ["Si", 0.5, 0.5, 0.3805], ["Si", 0.6667, 0.8333, 0.3805], ["Si", 0.5, 1.0, 0.3805], ["Si", 0.6667, 0.3333, 0.3805], ["Si", 0.8333, 0.6667, 0.3805], ["Si", 0.8333, 0.1667, 0.3805], ["C", 0.1667, 0.6667, 0.3666], ["C", 0.3333, 0.0, 0.3666], ["C", 0.1667, 0.1667, 0.3666], ["C", 0.3333, 0.5, 0.3666], ["C", 0.5, 0.8333, 0.3666], ["C", 0.5, 0.3333, 0.3666], ["C", 0.6667, 0.6667, 0.3666], ["C", 0.8333, 0.0, 0.3666], ["C", 0.6667, 0.1667, 0.3666], ["C", 0.8333, 0.5, 0.3666], ["C", 0.0, 0.8333, 0.3666], ["C", 0.0, 0.3333, 0.3666], ["H", 0.1667, 0.6667, 0.3431], ["H", 0.3333, 0.0, 0.3431], ["H", 0.1667, 0.1667, 0.3431], ["H", 0.3333, 0.5, 0.3431], ["H", 0.5, 0.8333, 0.3431], ["H", 0.5, 0.3333, 0.3431], ["H", 0.6667, 0.6667, 0.3431], ["H", 0.8333, 0.0, 0.3431], ["H", 0.6667, 0.1667, 0.3431], ["H", 0.8333, 0.5, 0.3431], ["H", 0.0, 0.8333, 0.3431], ["H", 0.0, 0.3333, 0.3431], ["Si", 0.9986, 0.501, 0.0016], ["Si", 0.1668, 0.8332, 0.0009], ["Si", 0.0009, 1.0, 0.0016], ["Si", 0.1598, 0.3324, 0.9996], ["Si", 0.3384, 0.6651, 0.9983], ["Si", 0.3302, 0.1643, 0.9998], ["Si", 0.4965, 0.4987, 0.9996], ["Si", 0.6714, 0.8341, 0.0001], ["Si", 0.5015, 0.0037, 0.9998], ["Si", 0.6697, 0.3379, 0.0006], ["Si", 0.8329, 0.6661, 0.0015], ["Si", 0.827, 0.1667, 0.9988], ["C", 0.1709, 0.6672, 0.0125], ["C", 0.3341, 0.0001, 0.014], ["C", 0.1666, 0.1694, 0.014], ["C", 0.3301, 0.4975, 0.0135], ["C", 0.5022, 0.8348, 0.0124], ["C", 0.4987, 0.3324, 0.0123], ["C", 0.6648, 0.6651, 0.0138], ["C", 0.8345, 0.0032, 0.0133], ["C", 0.6655, 0.1691, 0.0141], ["C", 0.8335, 0.5014, 0.0159], ["C", 0.9993, 0.8322, 0.0149], ["C", 0.9949, 0.3317, 0.0135], ["Si", 0.168, 0.6669, 0.0548], ["Si", 0.3338, 0.0001, 0.0553], ["Si", 0.167, 0.1677, 0.0552], ["Si", 0.3324, 0.4994, 0.055], ["Si", 0.5001, 0.8333, 0.0546], ["Si", 0.4994, 0.3328, 0.0548], ["Si", 0.6661, 0.6661, 0.0552], ["Si", 0.8336, 0.0011, 0.0551], ["Si", 0.6667, 0.1673, 0.0552], ["Si", 0.8332, 0.5, 0.0561], ["Si", 0.9997, 0.8327, 0.0557], ["Si", 0.9984, 0.3323, 0.0551], ["C", 0.1667, 0.5, 0.069], ["C", 0.3333, 0.8333, 0.069], ["C", 0.1667, 1.0, 0.069], ["C", 0.3333, 0.3333, 0.069], ["C", 0.5, 0.6667, 0.069], ["C", 0.5, 0.1667, 0.069], ["C", 0.6667, 0.5, 0.069], ["C", 0.8333, 0.8333, 0.069], ["C", 0.6667, 1.0, 0.069], ["C", 0.8333, 0.3333, 0.069], ["C", 0.0, 0.6667, 0.069], ["C", 0.0, 0.1667, 0.069], ["Si", 0.1667, 0.5, 0.1105], ["Si", 0.3333, 0.8333, 0.1105], ["Si", 0.1667, 1.0, 0.1105], ["Si", 0.3333, 0.3333, 0.1105], ["Si", 0.5, 0.6667, 0.1105], ["Si", 0.5, 0.1667, 0.1105], ["Si", 0.6667, 0.5, 0.1105], ["Si", 0.8333, 0.8333, 0.1105], ["Si", 0.6667, 1.0, 0.1105], ["Si", 0.8333, 0.3333, 0.1105], ["Si", 0.0, 0.6667, 0.1105], ["Si", 0.0, 0.1667, 0.1105], ["C", 0.1667, 0.6667, 0.1244], ["C", 0.3333, 0.0, 0.1244], ["C", 0.1667, 0.1667, 0.1244], ["C", 0.3333, 0.5, 0.1244], ["C", 0.5, 0.8333, 0.1244], ["C", 0.5, 0.3333, 0.1244], ["C", 0.6667, 0.6667, 0.1244], ["C", 0.8333, 0.0, 0.1244], ["C", 0.6667, 0.1667, 0.1244], ["C", 0.8333, 0.5, 0.1244], ["C", 0.0, 0.8333, 0.1244], ["C", 0.0, 0.3333, 0.1244], ["Si", 0.1667, 0.6667, 0.1658], ["Si", 0.3333, 0.0, 0.1658], ["Si", 0.1667, 0.1667, 0.1658], ["Si", 0.3333, 0.5, 0.1658], ["Si", 0.5, 0.8333, 0.1658], ["Si", 0.5, 0.3333, 0.1658], ["Si", 0.6667, 0.6667, 0.1658], ["Si", 0.8333, 0.0, 0.1658], ["Si", 0.6667, 0.1667, 0.1658], ["Si", 0.8333, 0.5, 0.1658], ["Si", 0.0, 0.8333, 0.1658], ["Si", 0.0, 0.3333, 0.1658], ["C", 1.0, 0.5, 0.1795], ["C", 0.1667, 0.8333, 0.1795], ["C", 0.0, 0.0, 0.1795], ["C", 0.1667, 0.3333, 0.1795], ["C", 0.3333, 0.6667, 0.1795], ["C", 0.3333, 0.1667, 0.1795], ["C", 0.5, 0.5, 0.1795], ["C", 0.6667, 0.8333, 0.1795], ["C", 0.5, 1.0, 0.1795], ["C", 0.6667, 0.3333, 0.1795], ["C", 0.8333, 0.6667, 0.1795], ["C", 0.8333, 0.1667, 0.1795], ["Si", 1.0, 0.5, 0.2211], ["Si", 0.1667, 0.8333, 0.2211], ["Si", 0.0, 0.0, 0.2211], ["Si", 0.1667, 0.3333, 0.2211], ["Si", 0.3333, 0.6667, 0.2211], ["Si", 0.3333, 0.1667, 0.2211], ["Si", 0.5, 0.5, 0.2211], ["Si", 0.6667, 0.8333, 0.2211], ["Si", 0.5, 1.0, 0.2211], ["Si", 0.6667, 0.3333, 0.2211], ["Si", 0.8333, 0.6667, 0.2211], ["Si", 0.8333, 0.1667, 0.2211], ["C", 0.1667, 0.6667, 0.2349], ["C", 0.3333, 0.0, 0.2349], ["C", 0.1667, 0.1667, 0.2349], ["C", 0.3333, 0.5, 0.2349], ["C", 0.5, 0.8333, 0.2349], ["C", 0.5, 0.3333, 0.2349], ["C", 0.6667, 0.6667, 0.2349], ["C", 0.8333, 0.0, 0.2349], ["C", 0.6667, 0.1667, 0.2349], ["C", 0.8333, 0.5, 0.2349], ["C", 0.0, 0.8333, 0.2349], ["C", 0.0, 0.3333, 0.2349], ["H", 0.1667, 0.6667, 0.2584], ["H", 0.3333, 0.0, 0.2584], ["H", 0.1667, 0.1667, 0.2584], ["H", 0.3333, 0.5, 0.2584], ["H", 0.5, 0.8333, 0.2584], ["H", 0.5, 0.3333, 0.2584], ["H", 0.6667, 0.6667, 0.2584], ["H", 0.8333, 0.0, 0.2584], ["H", 0.6667, 0.1667, 0.2584], ["H", 0.8333, 0.5, 0.2584], ["H", 0.0, 0.8333, 0.2584], ["H", 0.0, 0.3333, 0.2584], ["O", 0.8634, 0.1649, 0.6345], ["Ti", 0.2512, 0.8102, 0.7618], ["O", 0.5242, 0.262, 0.8628], ["O", 0.1507, 0.5506, 0.6781], ["O", 0.0358, 0.3352, 0.7832], ["O", 0.0559, 0.1782, 0.9166], ["O", 0.3796, 0.5471, 0.6853], ["Si", 0.6538, 0.0913, 0.9412], ["O", 0.6866, 0.8502, 0.7401], ["Ti", 0.9015, 0.1564, 0.6719], ["O", 0.0763, 0.1788, 0.6808], ["O", 0.6954, 0.836, 0.965], ["Si", 0.6912, 0.8411, 0.9296], ["O", 0.8235, 0.8723, 0.8317], ["O", 0.1351, 0.3317, 0.9641], ["O", 0.6555, 0.5232, 0.8387], ["O", 0.5806, 0.5967, 0.79], ["Si", 0.4225, 0.5734, 0.9412], ["O", 0.5182, 0.453, 0.7409], ["Ti", 0.7247, 0.1402, 0.822], ["O", 0.6562, 0.3421, 0.6379], ["O", 0.2783, 0.1679, 0.7513], ["O", 0.757, 0.0495, 0.7889], ["Si", 0.1346, 0.277, 0.7988], ["O", 0.1602, 0.6802, 0.903], ["Si", 0.4132, 0.5578, 0.7842], ["O", 0.1669, 0.851, 0.965], ["O", 0.1955, 0.0243, 0.7022], ["O", 0.5328, 0.9914, 0.6382], ["O", 0.1154, 0.7913, 0.8566], ["O", 0.584, 0.2426, 0.7544], ["Si", 0.2449, 0.8034, 0.8779], ["O", 0.0371, 0.096, 0.7947], ["O", 0.7999, 0.1594, 0.9626], ["O", 0.1676, 0.3837, 0.7283], ["O", 0.4781, 0.8295, 0.6858], ["O", 0.2961, 0.4544, 0.9203], ["O", 0.7325, 0.99, 0.6803], ["O", 0.4157, 0.8868, 0.7411], ["O", 0.8707, 0.5269, 0.918], ["O", 0.582, 0.0464, 0.8488], ["Ti", 0.4561, 0.2925, 0.7661], ["Si", 0.982, 0.825, 0.6492], ["O", 0.6956, 0.3639, 0.9647], ["O", 0.8634, 0.1541, 0.8461], ["O", 0.3583, 0.6551, 0.9624], ["Ti", 0.573, 0.9181, 0.7203], ["O", 0.6358, 0.3159, 0.6979], ["Si", 0.2701, 0.5347, 0.6592], ["O", 0.1366, 0.8852, 0.7527], ["O", 0.3138, 0.8431, 0.8], ["O", 0.5159, 0.0223, 0.9639], ["O", 0.9706, 0.4868, 0.6361], ["O", 0.3047, 0.1381, 0.9639], ["Si", 0.5975, 0.3523, 0.8325], ["Ti", 0.6627, 0.6701, 0.7504], ["O", 0.3263, 0.1627, 0.6394], ["O", 0.1284, 0.9763, 0.918], ["Ti", 0.8633, 0.9765, 0.7706], ["Si", 0.0097, 0.0169, 0.9056], ["O", 0.6457, 0.8213, 0.6364], ["Si", 0.0133, 0.6342, 0.8404], ["O", 0.131, 0.8286, 0.6384], ["O", 0.9928, 0.0262, 0.7395], ["O", 0.6753, 0.5735, 0.6813], ["O", 0.1183, 0.5946, 0.8215], ["O", 0.0205, 0.9944, 0.9662], ["O", 0.1899, 0.3848, 0.6386], ["Si", 0.2901, 0.7133, 0.8221], ["O", 0.3785, 0.3142, 0.6915], ["Ti", 0.2296, 0.1568, 0.6742], ["O", 0.6768, 0.1103, 0.7225], ["Ti", 0.5667, 0.3921, 0.6673], ["O", 0.9814, 0.5061, 0.9661], ["O", 0.7212, 0.3112, 0.8217], ["O", 0.9975, 0.9775, 0.6369], ["O", 0.8164, 0.7871, 0.7778], ["O", 0.9013, 0.3165, 0.6838], ["O", 0.0332, 0.0244, 0.8708], ["Si", 0.8333, 0.6491, 0.6965], ["O", 0.834, 0.6484, 0.9656], ["O", 0.9137, 0.6607, 0.8177], ["O", 0.4848, 0.498, 0.9638], ["O", 0.379, 0.6406, 0.809], ["O", 0.1464, 0.616, 0.7556], ["Ti", 0.974, 0.0742, 0.8388], ["O", 0.4797, 0.2945, 0.8058], ["Si", 0.1268, 0.3417, 0.9284], ["Ti", 0.3537, 0.4506, 0.7189], ["O", 0.8476, 0.6845, 0.6343], ["O", 0.2995, 0.3827, 0.7854], ["O", 0.8455, 0.8908, 0.9141], ["O", 0.3546, 0.9622, 0.8905], ["O", 0.3446, 0.668, 0.6362], ["Si", 0.1446, 0.0235, 0.7362], ["O", 0.9389, 0.8116, 0.6833], ["O", 0.9221, 0.568, 0.6892], ["O", 0.6482, 0.9617, 0.9215], ["O", 0.138, 0.2676, 0.8336], ["O", 0.4264, 0.6126, 0.75], ["Si", 0.6913, 0.2686, 0.7264], ["O", 0.6386, 0.1858, 0.915], ["O", 0.8569, 0.3741, 0.7386], ["O", 0.5565, 0.684, 0.9203], ["O", 0.4933, 0.472, 0.6374], ["O", 0.029, 0.4013, 0.9132], ["Si", 0.1609, 0.9905, 0.9524], ["Ti", 0.0416, 0.4257, 0.7489], ["Si", 0.5893, 0.9026, 0.6586], ["O", 0.3384, 0.7586, 0.8558], ["Si", 0.9809, 0.4802, 0.6712], ["O", 0.8031, 0.6556, 0.7308], ["Ti", 0.7625, 0.6948, 0.8173], ["Si", 0.0046, 0.529, 0.9002], ["O", 0.9477, 0.5128, 0.8664], ["Ti", 0.5308, 0.1146, 0.8807], ["Si", 0.8411, 0.5095, 0.9525]]}, "definitions": "The barrier for holes is the channel's valence edge less the insulator's, and that for electrons is the insulator's conduction edge less the channel's. By our own rule, the glass's valence edge passes over one filled level for every 20 anions, which in oxides usually puts it 0.2 to 0.7 eV under the highest, and with nitrogen can put it further. Its conduction edge passes over up to as many empty levels that are spread over fewer than ten atoms.", "run_times": ["r²SCAN and HSE06 on the channel's crystal (8 atoms): 8 s on 16 vCPUs (Intel Xeon).", "melt, quench and vibrations of the glass with PET-MAD, 6 runs (111 atoms): 844 to 1,694 s each on 4 vCPUs (AMD EPYC, Intel Xeon).", "r²SCAN relaxation of the glass in the DFT code, 6 runs (111 atoms): 128 to 650 s each on 16 vCPUs (AMD EPYC).", "levels of the glass in the DFT code, once with HSE06 and twice with dielectric-dependent PBE0, 6 runs (111 atoms): 292 to 588 s each on 16 vCPUs (AMD EPYC, Intel Xeon).", "melt and quench of the insulator on the channel with PET-MAD, 10 runs (285 atoms): 704 to 1,877 s each on 16 vCPUs (AMD EPYC, Intel Xeon).", "r²SCAN relaxation of the stack in the DFT code, 10 runs (381 atoms): 208 to 591 s each on 16 vCPUs (AMD EPYC, Intel Xeon)."]}